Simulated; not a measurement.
{"formula": "SrAg2GeSe2S2", "space_group": "C2", "property": "lattice thermal conductivity", "of": {"temperature_K": 300}, "method": {"name": "the phonons' Boltzmann equation with three-phonon, four-phonon and isotope scattering, and wave-like tunnelling between branches, on forces from r²SCAN", "program": "The DFT code, phono3py 4.13 and FourPhonon 1.3, with our own scripts for the force constants", "known_error": "In our tests near 300 K, some in PBEsol, crystals that were too anharmonic for this method or had imaginary modes came out at 0.3 to 4 times the measured value."}, "notes": ["Se and S are ordered here on sites with like surroundings, over which a real sample may mix them at random. The conductivity is the ordered model's. Scattering by disorder is left out, so the disordered alloy's may be several times lower, above all where it mixes unlike masses.", "An element's sites are numbered in the order in which the structure lists them.", "Wavevectors q are in the reciprocal axes of the conventional cell.", "The remaining notes are on the crystal's structure and ground state.", "r²SCAN puts Cu's and Ag's filled d levels too high, so such a compound's gap is typically 0.6 to 1.1 eV too narrow, and can close."], "caution": "Some of these results are doubtful; see the notes after them.", "structure": {"cell": {"a": 9.844, "b": 7.836, "c": 6.949, "beta": 133.79}, "sites": [["Ag", "2a", 0, 0, 0], ["Ag", "2a", 0, 0.3831, 0], ["Sr", "2b", 0, 0.6767, 0.5], ["Ge", "2b", 0, 0.1652, 0.5], ["Se", "4c", 0.1954, 0.3387, 0.885], ["S", "4c", 0.1822, 0.0056, 0.4912]], "relaxed_in": "r²SCAN", "starting_structure": "a calculated one from the Open Quantum Materials Database"}, "values": {"conductivity_W_per_m_K": null}, "ground_state": {"method": "r²SCAN", "program": "dft", "energy_above_hull_meV_per_atom": 8, "magnetic_order": "none"}, "notes_on_the_results": {"notes": ["The conductivity isn't settled, since at 300 K the calculated widths of its phonons are on average 11.3% of their frequencies, and we trust this perturbation theory only up to 8%. Without four-phonon scattering, whose calculated rates are unsure once they are so high, the mean width would be 6.1%. The fitted force constants give no imaginary phonon.", "The solution itself came to 0.46 W/(m K), as a mean over directions. That and the figures below may be far off, and count as no values. In our tests, crystals that were too anharmonic mostly came out at 0.4 to 0.9 times their measured conductivities, but CuI at 4 times. The force constants were fitted to the forces in 178 randomly displaced supercells, with Born charges found by perturbation theory with r²SCAN.", "By direction, the solution came to 0.44 W/(m K) along a, 0.39 along b and 0.63 along c, and its principal values are 0.35, 0.39 and 0.63. The lowest lies 9° from the normal to b and c.", "The heat capacity is 1.62 MJ/(m³ K). In displacements as large as classical thermal motion's, the cubic forces are 21% of the harmonic ones. The strongest bonds set that figure, which says little of a loosely held atom. Over all the modes, most of which carry little heat, the phonons' widths are on average 11.3% of their frequencies, and would be 6.1% without four-phonon scattering. Four-phonon collisions make 27% of the scattering of those that carry the heat.", "Half of the heat is carried by phonons below 28 cm⁻¹, and nine tenths below 156, in a spectrum that reaches 398 and whose widest gap runs from 292 to 363. Half is carried by free paths of over 5.2 nm, in modes that hold 0.78% of the heat capacity. Half is carried by phonons that are faster than 1.5 km/s, and half by those that live longer than 3.3 ps. These medians follow whichever modes still carry the heat, so more scattering can raise them.", "By frequency, in steps of 25 cm⁻¹ from zero, the shares of the heat are 44, 22, 9, 7, 5, 3, 4, 1 and 0%, with 5% above 225. By branch, counted from the lowest at each wavevector, the first 6 carry 18, 28, 18, 2, 2 and 2%, and the other 18 together 30%.", "These are the 8 modes with the largest shares of the heat on this mesh of 1,386 wavevectors, each with its number of equivalent wavevectors, its frequency, speed and lifetime, and their joint share: branch 2 at q = (0, 1/9, 0), ×2, 9 cm⁻¹, 1.8 km/s, 62 ps, 3.8%; branch 2 at q = (0, 0, 1/11), ×2, 12 cm⁻¹, 1.9 km/s, 42 ps, 3.6%; branch 3 at q = (0, 1/9, 0), ×2, 15 cm⁻¹, 3.0 km/s, 15 ps, 2.5%; branch 3 at q = (1/7, 1/9, −1/11), ×4, 25 cm⁻¹, 3.5 km/s, 5.2 ps, 2.1%; branch 1 at q = (0, 1/9, 0), ×2, 7 cm⁻¹, 1.6 km/s, 45 ps, 2.0%; branch 2 at q = (1/7, 1/9, −1/11), ×4, 13 cm⁻¹, 1.7 km/s, 18 ps, 1.9%; branch 2 at q = (0, 1/9, 1/11), ×4, 14 cm⁻¹, 1.8 km/s, 16 ps, 1.8%; branch 2 at q = (1/7, 0, −1/11), ×2, 8 cm⁻¹, 1.6 km/s, 34 ps, 1.6%. The modes nearest Γ also stand for the longer waves that the mesh misses, so their shares, and those of the lowest frequencies, depend on the mesh. The four-phonon rates are sampled at random, so the lifetime and share of a mode that is scattered mostly that way can be far off.", "It would be 28% higher without four-phonon scattering, 1% higher with one isotope of each element, and the same by relaxation times, which treat every collision as resisting the flow. Tunnelling between modes gives 41% of it, or 0.19 W/(m K), which is left out of the shares of the heat above. Our own correction for the longest sound waves, which phono3py's mesh samples poorly, gives 8% of the conductivity. In grains of 100 nm, whose walls scatter every phonon, it is 0.42 W/(m K), or 91% as much. That includes 0.19 W/(m K) of tunnelling, which was calculated again with the walls' scattering added to the modes' widths. Of the heat in those grains, tunnelling aside, half is carried below 33 cm⁻¹ and nine tenths below 163, and the lowest three branches carry 59%. With tunnelling, the conductivity within such a grain is 0.42 W/(m K) along a, 0.35 along b and 0.59 along c. Tunnelling isn't calculated again for the mean values without four-phonon scattering and with one isotope of each element, but is held at 0.19 W/(m K).", "By the fitted force constants, the lowest optical mode at Γ is 39 cm⁻¹, with 63% of its kinetic energy on Ag (61% on Ag2), 22% on Se and 10% on Sr; and the lowest mode of the waves that double the cell, at the zone-boundary point q = (1, 0, 0), is 29 cm⁻¹, with 83% of its kinetic energy on Ag (80% on Ag2) and 12% on Sr. Under 40 cm⁻¹ the fit can be off by tens of cm⁻¹, and can hide a weak instability. A mode can be low because its atoms are heavy, so these shares needn't show which atom is held most loosely.", "At 300 K its phonons are strongly damped. Heat then also shifts their frequencies, which is left out, and can change the value by a third or more.", "A separate calculation of its harmonic spectrum, by frozen waves, found no imaginary mode at its own wavevectors."]}, "run_times": {"this_property": ["Drawing of randomly displaced supercells: 1 s on 4 vCPUs (AMD EPYC).", "r²SCAN single point, 106 runs: from 7 s (40 atoms, 9 k-points) to 44 s (40 atoms, 2×2×2 k-mesh) on 16 vCPUs, summing to 22 min.", "r²SCAN single point, 76 runs: from 14 s (24 atoms, 9 k-points) to 62 s (40 atoms, 6 k-points) on 4 vCPUs, summing to 50 min.", "r²SCAN DFPT permittivity and Born charges with their ground state (8 atoms, 192 k-points, 9×9×9 k-mesh for the density and further k-points of its own for the field's response): 3.4 min on 16 vCPUs (AMD EPYC).", "phono3py and FourPhonon, phonon Boltzmann transport with three-phonon scattering and randomly sampled four-phonon processes, after a fit of force constants to given forces (8 atoms, 1,386 three-phonon q-points): 7.6 min on 16 vCPUs (Intel Xeon).", "Together these used 12 vCPU-hours."]}}